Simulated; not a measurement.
{"material": "amorphous Al₆₁Hf₂₇Ti₁₂ oxide", "family": "amorphous high-κ oxides", "design": {"base": "Al", "second": "Ti", "second_percent": 12, "third": "Hf", "third_percent": 27, "fourth": null, "fourth_percent": 0, "nitrogen": 0}, "nominal_atomic_percent": {"Al": 22.63, "Hf": 10.02, "O": 62.89, "Ti": 4.45}, "method": "One cell of this glass, which learned potentials quenched from the melt and DFT then relaxed. One cell's values scatter about the glass's. Springs kept the hot anions from pairing. So fast a quench leaves more disorder than a real glass has, and the composition may really crystallise or unmix. VASP then calculated the cells in r²SCAN+rVV10 at one k-point, without spin. A cell counts as relaxed if no force is over 0.15 eV/Å. A learned potential proposes how the ions follow a strain or a field, and directions in which it slides are pinned. That can leave one cell's modulus a fifth too high. The moduli are Voigt's averages, an upper bound. Neighbours are counted within 1.32 times the cation's usual distance to its three nearest anions, and their means are over the cations. The mean bond length averages each kind of bond's median. The formation energy is from the elements' crystals and molecules, whose runs had their own cutoff and k-meshes, with no correction. The electrons' responses are plain r²SCAN's. The spectrum is of independent electrons on a finer mesh, with the empty bands raised by HSE06's shift. Tauc's line is fitted where α is 30,000 to 200,000 per cm, and no gap is given where it ends well below the cells' lowest transitions. The index is at 633 nm, from ε∞ in a finite field, with that spectrum's dispersion.", "check_against_measurements": {"summary": "Against measurements on dense films and bulk glasses of oxides and oxynitrides, this method's mean error, and its root-mean-square error in a change, were: density 1% low and 5% (45 cases); Young's modulus 18% low and 21% (29 cases); index 1% high and 3% (34 cases); dielectric constant κ 3% low and 37% (76 cases); Tauc gap 13% low and 23% (31 cases, and 1 with no value). Over amorphous materials of all sorts, they were 1% high and 2% for 50 bond lengths, and 1% high and 13% for 53 coordination numbers. No formation energy or thermal conductivity was compared.", "properties": {"density": {"bar": "met", "least_change_taken_as_resolved": "12%"}, "Young's modulus": {"bar": "missed, with an error in a change of 21% (23% among films), against a bar of 11% and 64% for predicting no change", "least_change_taken_as_resolved": "26%"}, "refractive index": {"bar": "missed, with an error in a change of 4.1% among films, against a bar of 3.5% and 19% for predicting no change", "least_change_taken_as_resolved": "7%"}, "dielectric constant κ": {"bar": "missed, with an error in a change of 37% (45% among films), against a bar of 15% and 90% for predicting no change", "least_change_taken_as_resolved": "57%"}, "Tauc gap": {"bar": "missed, with an error in a change of 23%, against a bar of 9% and 39% for predicting no change", "least_change_taken_as_resolved": "26%"}, "mean bond length": {"bar": "missed, with an error in a change of 2.7% among films, against a bar of 2% and 22% for predicting no change", "least_change_taken_as_resolved": "4%"}, "mean coordination number": {"bar": "missed, with an error in a change of 13% (15% among films), against a bar of 10% and 69% for predicting no change", "least_change_taken_as_resolved": "17%"}}}, "atoms_in_the_cell": {"Al": 22, "Hf": 10, "O": 61, "Ti": 4}, "density_g_per_cm3": 5.461, "youngs_modulus_gpa": 173.331, "mean_coordination": 5.472, "mean_bond_length_angstrom": 1.945, "formation_energy_ev_per_atom": -3.406, "static_dielectric_constant": 12.479, "refractive_index": 1.909, "tauc_gap_ev": 4.035, "bulk_modulus_gpa": 130.065, "shear_modulus_gpa": 67.819, "electronic_dielectric_constant": 3.55, "hse06_gap_between_levels_at_gamma_ev": 4.436, "failures": [], "structure_from_the_learned_potential": {"cubic_cell_side_angstrom": 10.26, "positions_angstrom": {"Al": [[6.53, 1.166, 2.912], [5.576, 5.693, 6.624], [8.09, 8.693, 3.178], [10.224, 0.29, 7.378], [6.369, 1.366, 0.144], [8.428, 2.317, 8.76], [2.95, 0.152, 7.72], [8.728, 6.869, 0.404], [3.553, 5.516, 8.504], [5.215, 8.841, 6.206], [8.508, 9.526, 9.376], [1.537, 6.519, 0.008], [6.228, 7.023, 9.548], [2.509, 3.767, 0.332], [3.733, 8.374, 9.158], [4.199, 1.469, 5.383], [7.723, 4.139, 4.054], [3.187, 0.78, 0.389], [5.323, 8.948, 1.624], [2.668, 4.399, 5.624], [0.368, 4.816, 7.995], [3.454, 9.618, 3.51]], "Hf": [[0.734, 9.613, 4.818], [2.08, 2.314, 3.01], [5.055, 3.585, 3.166], [7.711, 4.034, 0.932], [8.458, 7.822, 6.46], [7.449, 1.021, 5.713], [4.983, 2.801, 8.189], [2.576, 6.655, 2.947], [0.476, 8.911, 1.55], [5.873, 6.679, 3.734]], "O": [[4.301, 8.007, 3.062], [1.513, 9.999, 6.807], [10.146, 1.565, 8.536], [3.983, 4.122, 9.503], [6.272, 4.205, 7.444], [7.289, 6.337, 7.047], [7.685, 8.021, 9.61], [2.191, 2.106, 9.855], [6.608, 7.958, 2.35], [0.062, 7.435, 10.066], [2.265, 0.725, 4.233], [1.559, 4.88, 9.248], [8.896, 4.727, 5.241], [9.791, 10.105, 0.219], [4.911, 1.527, 3.643], [3.534, 3.071, 1.833], [3.539, 3.147, 4.698], [6.767, 2.947, 9.507], [2.254, 6.023, 4.972], [6.727, 4.893, 2.658], [4.726, 1.341, 9.721], [6.92, 9.309, 6.472], [2.704, 9.821, 9.422], [3.9, 10.114, 1.797], [3.401, 1.726, 7.108], [1.5, 0.669, 1.562], [7.17, 2.449, 4.191], [9.769, 6.12, 7.113], [5.028, 8.124, 0.07], [7.138, 5.803, 0.127], [8.99, 2.468, 0.312], [0.045, 7.79, 5.438], [7.532, 0.687, 9.146], [4.22, 9.126, 7.624], [2.121, 7.767, 1.225], [9.304, 9.147, 7.863], [4.286, 9.868, 5.117], [8.999, 7.883, 1.842], [7.287, 10.185, 3.907], [5.143, 7.179, 5.616], [0.964, 3.111, 1.397], [3.863, 4.784, 6.895], [6.16, 4.88, 4.953], [9.436, 5.259, 0.873], [9.086, 4.118, 8.515], [8.892, 3.715, 2.738], [1.14, 4.352, 6.491], [2.06, 5.332, 1.355], [2.706, 6.987, 8.987], [6.473, 0.103, 1.408], [0.417, 6.19, 3.308], [1.938, 8.596, 3.546], [8.154, 2.511, 6.939], [4.227, 5.46, 3.123], [9.755, 9.653, 3.264], [1.143, 3.781, 3.879], [6.353, 2.555, 1.704], [5.678, 1.669, 6.442], [7.777, 7.502, 4.53], [5.094, 6.486, 8.318], [9.479, 0.434, 5.777]], "Ti": [[0.383, 1.614, 0.192], [0.359, 5.855, 5.269], [8.082, 4.527, 6.985], [0.167, 4.601, 2.337]]}}, "structure_relaxed_by_dft": {"cubic_cell_side_angstrom": 10.254, "positions_angstrom": {"Al": [[6.525, 1.163, 2.904], [5.579, 5.687, 6.62], [8.09, 8.687, 3.17], [10.215, 0.307, 7.359], [6.362, 1.372, 0.142], [8.418, 2.319, 8.754], [2.937, 0.156, 7.725], [8.722, 6.863, 0.407], [3.559, 5.516, 8.494], [5.203, 8.828, 6.213], [8.506, 9.524, 9.369], [1.538, 6.514, 0.015], [6.225, 7.024, 9.539], [2.509, 3.77, 0.338], [3.719, 8.375, 9.165], [4.185, 1.459, 5.37], [7.721, 4.134, 4.05], [3.193, 0.788, 0.398], [5.319, 8.938, 1.624], [2.66, 4.379, 5.621], [0.363, 4.815, 8.003], [3.455, 9.607, 3.511]], "Hf": [[0.738, 9.609, 4.817], [2.087, 2.307, 3.008], [5.057, 3.579, 3.164], [7.709, 4.036, 0.924], [8.455, 7.818, 6.453], [7.434, 1.009, 5.703], [4.972, 2.8, 8.171], [2.581, 6.648, 2.949], [0.479, 8.91, 1.549], [5.874, 6.671, 3.73]], "O": [[4.301, 7.997, 3.059], [1.51, 10.001, 6.798], [10.134, 1.573, 8.529], [3.975, 4.121, 9.496], [6.27, 4.191, 7.428], [7.295, 6.324, 7.04], [7.683, 8.02, 9.601], [2.181, 2.107, 9.854], [6.607, 7.953, 2.348], [0.063, 7.432, 10.063], [2.274, 0.724, 4.239], [1.546, 4.872, 9.263], [8.893, 4.741, 5.23], [9.787, 10.104, 0.215], [4.903, 1.521, 3.635], [3.535, 3.053, 1.816], [3.537, 3.143, 4.687], [6.761, 2.953, 9.5], [2.258, 6.009, 4.975], [6.726, 4.896, 2.654], [4.718, 1.343, 9.711], [6.906, 9.304, 6.467], [2.692, 9.822, 9.428], [3.901, 10.106, 1.799], [3.39, 1.727, 7.1], [1.501, 0.673, 1.572], [7.154, 2.448, 4.182], [9.779, 6.124, 7.112], [5.021, 8.117, 0.068], [7.134, 5.803, 0.125], [8.987, 2.476, 0.31], [0.052, 7.787, 5.436], [7.528, 0.692, 9.146], [4.207, 9.123, 7.63], [2.126, 7.761, 1.225], [9.295, 9.16, 7.847], [4.286, 9.855, 5.116], [8.998, 7.879, 1.841], [7.281, 10.176, 3.899], [5.145, 7.168, 5.612], [0.966, 3.113, 1.404], [3.864, 4.769, 6.889], [6.171, 4.879, 4.955], [9.432, 5.256, 0.884], [9.066, 4.12, 8.509], [8.881, 3.703, 2.735], [1.135, 4.35, 6.498], [2.068, 5.328, 1.361], [2.706, 6.976, 8.987], [6.466, 0.102, 1.402], [0.423, 6.188, 3.313], [1.941, 8.585, 3.55], [8.149, 2.504, 6.932], [4.226, 5.45, 3.13], [9.754, 9.649, 3.26], [1.148, 3.779, 3.889], [6.355, 2.551, 1.696], [5.669, 1.68, 6.428], [7.781, 7.504, 4.529], [5.099, 6.477, 8.305], [9.465, 0.44, 5.759]], "Ti": [[0.38, 1.615, 0.188], [0.369, 5.86, 5.271], [8.073, 4.515, 6.972], [0.162, 4.591, 2.35]]}}, "run_times": ["melt and quench on the learned potential PET-MAD-S 1.6 (with VASP's single points, to correct its pressure), 6 runs (97 to 102 atoms): 2,924 to 8,528 s each on 4 vCPUs (AMD EPYC, Intel Xeon).", "r²SCAN+rVV10 relaxation in VASP, 6 runs (97 to 102 atoms): 225 to 704 s each on 16 vCPUs (AMD EPYC, Intel Xeon).", "r²SCAN response to a field in VASP, 4 runs (97 to 102 atoms): 725 to 824 s each on 16 vCPUs (AMD EPYC, Intel Xeon).", "r²SCAN+rVV10 force constants in VASP, 4 runs (97 to 102 atoms): 475 to 997 s each on 16 vCPUs (AMD EPYC, Intel Xeon).", "r²SCAN+rVV10 elastic constants in VASP, 6 runs (97 to 102 atoms): 812 to 1,135 s each on 16 vCPUs (AMD EPYC, Intel Xeon).", "HSE06 levels in VASP, 4 runs (97 to 102 atoms): 139 to 303 s each on 16 vCPUs (AMD EPYC, Intel Xeon).", "r²SCAN optical spectrum in VASP, 4 runs (97 to 102 atoms): 448 to 775 s each on 16 vCPUs (AMD EPYC)."]}